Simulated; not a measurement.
{"formula": "YCrO3", "space_group": "R-3c", "property": "magnetic ordering temperature, exchange couplings and magnons", "method": {"name": "r²SCAN linear response, with a classical Monte Carlo", "program": "The DFT code and UppASD 6.0.2", "known_error": "On insulators it came within a fifth of the measured ordering temperature for 10 of 16 in our first test, but within a quarter for only 3 of 11 in a second, where it gave 0.5 to 5 times the measured one."}, "notes": ["The spins are turned slightly, with all the electrons free to relax, and the energy is mapped on E = −Σ J e·e over pairs of unit vectors, so a positive J favours parallel spins.", "The magnons are from linear spin-wave theory without anisotropy.", "The response is on a k-mesh of 243 points, with 112 empty bands and a smearing of 0.05 eV.", "The response leaves out the U with which the crystal was relaxed.", "The Curie–Weiss temperature is much rougher than an ordering temperature, and can have the wrong sign where couplings compete.", "A coupling's neighbours are the number of such pairs that an atom of its first site has, on average.", "With the same couplings, quantum spins S would have mean-field and Curie–Weiss temperatures (S + 1)/S times as large as these classical ones.", "For Cr, Mn, Fe and Ni, r²SCAN's couplings are about 1.1 to 1.7 times too strong (judging by Alaei et al., arXiv:2504.15764). Classical spins order too low, which partly hides that in the temperature.", "The remaining notes are on the crystal's structure and ground state.", "In our tests on oxides, the gap in r²SCAN with a U missed measured ones by 0.5 eV on average, and was about as often too wide as too narrow.", "r²SCAN+U can choose the wrong magnetic order, or give one to a crystal that really has none."], "caution": "The crystal's structure or ground state is in some doubt; see the notes after the results.", "values": {"neel_temperature_K": 156, "mean_field_temperature_K": 217, "curie_weiss_temperature_K": -229, "model_keeps_the_order": true, "magnon_bandwidth_meV": 40, "fastest_magnon_speed_km_per_s": 13, "mean_spins_with_what_they_induce_μB": {"Cr": 2.93}, "chief_couplings": [{"pair": "Cr–Cr", "distance_Å": 3.8, "neighbours": 6, "spins": "opposed", "J_meV": -9.6}, {"pair": "Cr–Cr", "distance_Å": 5.3, "neighbours": 6, "spins": "parallel", "J_meV": -0.22}, {"pair": "Cr–Cr", "distance_Å": 5.44, "neighbours": 6, "spins": "parallel", "J_meV": -0.28}]}, "measured": ["Measured on YCrO3 (Pnma): Néel temperature 140 K.", "Measured on YCrO3 (orthorhombic distorted perovskite, Pnma): Néel temperature 141 K (with weak ferromagnetism)."], "structure": {"cell": {"a": 5.439, "c": 12.804}, "sites": [["Y", "6a", 0, 0, 0.25], ["Cr", "6b", 0, 0, 0], ["O", "18e", 0.4071, 0, 0.25]], "relaxed_in": "r²SCAN+U (U = 1 eV on Cr)", "starting_structure": "a calculated one from the Open Quantum Materials Database"}, "ground_state": {"method": "r²SCAN+U", "program": "dft", "energy_above_hull_meV_per_atom": 60, "magnetic_order": "antiferromagnetic"}, "notes_on_the_results": {"notes": ["In this calculation it is an insulator.", "All of one atom's couplings add up to: Cr +56.1 meV. In such a sum each counts as positive where it favours this order. The model fades them out between 7 and 14 Å, and each sum is of the faded ones, though the chief couplings are given whole. In the model, parallel spins lie 58 meV per spin above this order, with the structure held.", "In the model this order is stable against every small turn, so no spiral, canting or other order lies lower.", "The remaining notes are on the crystal's structure and ground state.", "The crystal lies 60 meV per atom above another structure of this formula, one from the Materials Project in space group Pnma."]}, "run_times": {"this_property": ["r²SCAN single point (10 atoms, 5×5×5 k-mesh, spin-polarised, light settings): 14 s on 4 vCPUs (Intel Xeon).", "r²SCAN single point with exchange couplings (10 atoms, 243 k-points, spin-polarised): 1.9 min on 16 vCPUs (Intel Xeon).", "UppASD, classical Heisenberg Monte Carlo temperature scan with the model's ground state and spin waves (2 spins and 214 couplings per cell, supercells of some thousands of spins): 14 s on 16 vCPUs (Intel Xeon).", "Together these used 35 vCPU-minutes."]}}